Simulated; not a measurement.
{"formula": "Ba4Pt3Zn", "space_group": "Pmm2", "property": "orbital make-up of the electronic states", "method": {"name": "r²SCAN, with Löwdin's projections of the states", "program": "our DFT code", "known_error": "In our tests on 61 crystals, our DFT code and VASP agreed within 0.05 eV on a centre and 1 point on a share nine times in ten, but another choice of orbitals often changes a share by 10 to 60% of itself, and typically moves a centre by 0.1 eV, or by 0.3 for an early metal's d and 0.7 for a metal's p."}, "notes": ["Our DFT code projects the states on free atoms' orbitals, made orthogonal by Löwdin's method, and our own script averages over energy, so counts and shares are approximate.", "A shell's centre is the mean energy of the middle 80% of its filled states, over all its element's atoms, and its marks are the means around their 10% and 90% points. Its count includes its share of the bonds, so a formally empty shell has one too.", "In our tests against measurement (in arXiv:1505.05245 and arXiv:2007.11150), r²SCAN put the d states of Zn and Cd 1.6 to 3.2 eV too high.", "Energies are from the Fermi level, and states are counted down to −12 eV, or −17 for Ba 5p and Zn 3d. A shell may have gaps between its marks, so its centre is a mean and needn't be a level. Weight in a distant band can pull a mark far out, and the centre too.", "Densities of states are of both spins, and are converged to about 5%, except beside narrow peaks and in dips. Those at the Fermi level are averaged over about 0.1 eV, so beside a steep edge they take in its tail.", "The rest of the states lies in shells that aren't named, such as most elements' outer s, or in no orbital, as between the atoms. Most metals' empty p shells aren't projected on, so their neighbours' counts and shares take in part of that weight.", "The empty d shell of Ba is projected on for the shares, and not for the counts.", "The d shell of Ba is wide enough to take in part of the neighbours' states, so its weight at the Fermi level can be too high.", "These states are calculated without spin–orbit coupling, which would split Ba 5p and Pt 5d."], "structure": {"cell": {"a": 4.482, "b": 4.607, "c": 12.033}, "sites": [["Ba", "1a", 0, 0, 0], ["Ba", "1b", 0, 0.5, 0.2983], ["Ba", "1c", 0.5, 0, 0.5129], ["Ba", "1d", 0.5, 0.5, 0.7709], ["Pt", "1a", 0, 0, 0.7224], ["Pt", "1b", 0, 0.5, 0.5656], ["Pt", "1c", 0.5, 0, 0.1964], ["Zn", "1d", 0.5, 0.5, 0.0963]], "relaxed_in": "r²SCAN", "starting_structure": "a calculated one from the Alexandria database"}, "values": {"filled_shells": {"Ba 5p": {"electrons_per_atom": 6.0, "centre_eV": -13.95, "lower_mark_eV": -14.3, "upper_mark_eV": -13.6}, "Pt 5d": {"electrons_per_atom": 9.5, "centre_eV": -2.66, "lower_mark_eV": -3.4, "upper_mark_eV": -1.6}, "Zn 3d": {"electrons_per_atom": 10.0, "centre_eV": -7.48, "lower_mark_eV": -7.6, "upper_mark_eV": -7.4}}, "states_at_the_fermi_level_per_eV_per_atom": 0.5, "mean_states_per_eV_per_atom_in_ranges_from_the_fermi_level": {"−1.5 to 0 eV": 0.44, "−0.3 to 0 eV": 0.44, "0 to 0.3 eV": 0.58, "0 to 1.5 eV": 0.84}, "shares_at_the_fermi_level_percent": {"Ba 5d": 57, "Pt 5d": 7, "the rest": 36}, "states_at_the_fermi_level_per_eV_per_atom_of_its_element": {"Ba 5d": 0.57, "Pt 5d": 0.093, "Zn 3d": 0.007}}, "ground_state": {"method": "r²SCAN", "program": "our DFT code", "energy_above_hull_meV_per_atom": 54, "magnetic_order": "none"}, "notes_on_the_results": {"notes": ["Within 1.5 eV of the Fermi level the density of states, per eV and atom and averaged over about 0.1 eV, is highest (1.37) at +1.40 eV. Within 1.5 eV of the Fermi level it is lowest (0.090) at −0.85 eV."]}, "run_times": {"this_property": ["Our DFT code, r²SCAN single point with density of states, 2 runs (8 atoms, 192 k-points, 1,260-point k-mesh for the density of states): 49 s each on 16 vCPUs (AMD EPYC).", "Of these, the runs added for the analysis of the shells (methods run: r²SCAN) used 13 vCPU-minutes.", "Of these, the runs added for the analysis of the Fermi level (methods run: r²SCAN) used 13 vCPU-minutes.", "A calculation may also rest on runs that weren't added for it."]}}